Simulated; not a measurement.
{"formula": "Al4CO4", "space_group": "Cmc2_1", "property": "surface energy and band edges", "of": {"face": "(0 1 0)", "termination": "O (out of CO), with C (out of CO) at 0.93 Å and 2 Al at 1.20 Å beneath it as cut"}, "method": {"name": "r²SCAN on a slab, with HSE06 for the band edges that are marked so", "program": "dft", "known_error": "In our tests on ten faces, ionisation energies were on average 0.4 eV off in HSE06 and 0.8 in r²SCAN, and up to 1.1 and 1.7 too low (MgO), and seven faces' affinities 0.3 and 0.4 eV off on average, and up to 0.9 and 1.2; the surface energy is untested."}, "notes": ["The band edges are the crystal's own, and leave out the face's states in the gap.", "The cut isn't flat, but goes round some atoms.", "The cut breaks 3.8 Al–C (1.94 Å) and 3.8 Al–O (1.81 Å) bonds per nm², for the two new faces together.", "The slab is bare and stoichiometric. A learned potential (PET-OMat) chose its cut and starting positions, from which r²SCAN relaxed it, with its middle held. A reconstruction may have been missed.", "The remaining notes are on the crystal's structure and ground state.", "The gap in r²SCAN is typically 20 to 30% too narrow, by our tests."], "values": {"surface_energy_J_per_m2": 1.47, "ionisation_energy_eV": 7.48, "electron_affinity_eV": 3.14, "ionisation_energy_hse06_eV": 8.03, "electron_affinity_hse06_eV": 2.85, "gap_at_face_eV": 2.2, "filled_surface_states_above_valence_top_eV": 2.02, "empty_surface_states_below_conduction_bottom_eV": 0.12, "tensile_surface_stress_averaged_over_directions_N_per_m": -0.8, "outer_atoms_move_out_from_slab_middle_A": {"O": -0.38}}, "structure": {"cell": {"a": 5.737, "b": 8.538, "c": 9.095}, "sites": [["Al", "4a", 0, 0.0619, 0], ["Al", "4a", 0, 0.3986, 0.0804], ["Al", "8b", 0.2288, 0.3359, 0.7904], ["C", "4a", 0, 0.1952, 0.1747], ["O", "4a", 0, 0.1952, 0.8448], ["O", "4a", 0, 0.4419, 0.7008], ["O", "8b", 0.2449, 0.0652, 0.4661]], "relaxed_in": "r²SCAN", "starting_structure": "a measured one from the Crystallography Open Database", "slab": {"atoms": 90, "thickness_A": 21.3, "surface_cell": {"a": 5.74, "b": 9.09, "gamma": 90.0}}}, "ground_state": {"method": "r²SCAN", "program": "dft", "energy_above_hull_meV_per_atom": 0, "magnetic_order": "none"}, "notes_on_the_results": {"notes": ["Relaxing forms new Al–O bonds of 1.86 Å in place of severed ones."]}, "run_times": {"this_property": ["The learned potential PET-OMat, screening and relaxations of candidate slabs, 4 runs (at most 128 atoms): from 1.7 min (1 face) to 5.7 min (14 faces) on 16 vCPUs, summing to 14 min.", "r²SCAN relaxation in a fixed cell, 4 runs (cell with vacuum): from 2.4 min (54 atoms, 6 k-points, 4 steps) to 11 min (90 atoms, 15 k-points, 5 steps) on 16 vCPUs (Intel Xeon), summing to 25 min.", "r²SCAN single point, 13 runs: from 28 s (54 atoms, 24 k-points, cell with vacuum) to 19 min (90 atoms, 60 k-points, cell with vacuum) on 16 vCPUs, summing to 45 min.", "r²SCAN single point, 5 runs: from 8 s (18 atoms, 48 k-points) to 61 s (54 atoms, 6 k-points, cell with vacuum) on 4 vCPUs (Intel Xeon), summing to 2.2 min.", "r²SCAN single point with band energies, 2 runs (90 atoms, bands at 18 k-points, cell with vacuum): 5.0 min (24 k-points) and 6.1 min (12 k-points) on 16 vCPUs (Intel Xeon).", "r²SCAN single point with band energies (18 atoms, 32 k-points, bands at 1 k-point): 9 s on 4 vCPUs (Intel Xeon).", "HSE06 single point with band energies (18 atoms, 32 k-points, bands at 2 k-points): 31 s on 16 vCPUs (Intel Xeon).", "HSE06 single point, 2 runs (54 atoms, cell with vacuum): 6.2 min (6 k-points) and 22 min (8 k-points) on 16 vCPUs.", "Together these used 33 vCPU-hours.", "These runs were for 5 cuts of its faces together."]}}